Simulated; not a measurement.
{"formula": "CaNiAs2", "space_group": "I-4m2", "property": "relaxed structure and formation energy", "method": {"name": "r²SCAN", "program": "dft", "known_error": "On compounds other than oxides and halides in our tests, it missed measured formation enthalpies by 0.06 eV per atom and volumes by 1.6% on average. Its competing phases and elements may have used any of our builds. Put on one zero, their energies agreed within 0.13 meV per atom in nine of ten, but about one magnetic run in fifty ended in another state."}, "notes": ["A learned potential took the relaxation's first steps, and DFT finished it. No distortion of lower symmetry was looked for, except any that an order of spins or orbitals brings, so the crystal may be unstable against one.", "The hull is built from a list of measured and predicted phases of these elements, in the same method. Most of those were relaxed by a learned potential and then loosely by DFT, which in a few left the potential's cell as it was.", "In our tests the cohesive energies of 22 transition metals missed by 0.4 eV per atom on average, and a compound carries its elements' errors in proportion.", "The states at the Fermi level are averaged over about 0.1 eV.", "The formation energy is relative to fcc Ca, ferromagnetic fcc Ni and black As (not its usual form)."], "values": {"formation_energy_eV_per_atom": -0.746, "energy_above_hull_meV_per_atom": 56, "cohesive_energy_eV_per_atom": 3.87, "band_gap_eV": 0.0, "states_at_fermi_level_per_eV_per_atom": 0.5, "unenhanced_sommerfeld_coefficient_mJ_per_K2_per_mol_of_atoms": 1.17, "density_g_per_cm3": 5.34, "volume_Å3_per_atom": 19.32, "magnetic_order": "none", "dimensions_of_bonding": 3, "is_polar": false, "nearest_neighbours_Å": {"Ni–As": 2.31, "Ca–As": 3.1}, "neighbours": {"Ca": "10 As (8 at 3.10 and 2 at 3.55 Å) and 4 Ni at 3.13 Å", "Ni": "4 As at 2.31 Å [NiAs₄ tetrahedron, angles 104 to 121°]", "As": "2 Ni at 2.31 Å, 1 As at 2.53 Å and 5 Ca (4 at 3.10 and 1 at 3.55 Å)"}, "lowest_mixture_of_other_formulas": [{"formula": "CaNi2As2", "space_group": "I4/mmm", "share_of_atoms": 0.417, "formation_energy_eV_per_atom": -0.726, "structure_is_from": "the Materials Project"}, {"formula": "CaAs", "space_group": "P-62m", "share_of_atoms": 0.333, "formation_energy_eV_per_atom": -1.288, "structure_is_from": "the Materials Project"}, {"formula": "NiAs2", "space_group": "Pnnm", "share_of_atoms": 0.25, "formation_energy_eV_per_atom": -0.28, "structure_is_from": "the Materials Project"}], "energy_above_that_mixture_meV_per_atom": 56}, "structure": {"cell": {"a": 4.006, "c": 9.632}, "sites": [["Ca", "2a", 0, 0, 0], ["Ni", "2c", 0, 0.5, 0.25], ["As", "4e", 0, 0, 0.3686]], "relaxed_in": "r²SCAN", "before_relaxation": {"source": "a calculated one from the Alexandria database", "space_group": "I-4m2", "cell": {"a": 4.041, "c": 9.734}, "sites": [["Ca", "2a", 0, 0, 0], ["Ni", "2c", 0, 0.5, 0.25], ["As", "4e", 0, 0, 0.3683]]}}, "notes_on_the_results": {"notes": ["Through its 10 As, Ca shares faces with 4 Ca and 4 Ni, edges with 12 Ca, and corners with 8 Ni. Through its 4 As, Ni shares faces with 4 Ca, and corners with 8 Ca and 4 Ni (Ni–As–Ni 121°).", "Another structure of this formula, one from Alexandria in space group Cmcm, lies 17 meV per atom below the crystal. That structure has a formation energy of −0.763 eV per atom and 18.7 Å³ per atom, and is listed with 8 atoms in its primitive cell. On its own mesh of k-points, that structure's gap is zero in r²SCAN.", "No lower state came from starting with parallel or opposed spins."]}, "run_times": {"relaxation_and_ground_state": ["The learned potential PET-OMat, first guess at the structure, which DFT may not use (4 atoms): 11 s on 4 vCPUs (AMD EPYC).", "r²SCAN single point, 10 runs: from 6 s (4 atoms, 432 k-points, light settings) to 22 s (8 atoms, 216 k-points, spin-polarised, light settings) on 4 vCPUs (Intel Xeon), summing to 1.9 min.", "r²SCAN single point (8 atoms, 256 k-points, spin-polarised, light settings): 12 s on 16 vCPUs (Intel Xeon).", "r²SCAN relaxation (4 atoms, 512 k-points, 5 steps): 19 s on 4 vCPUs (Intel Xeon).", "r²SCAN relaxation (4 atoms, 3,087 k-points, 4 steps): 15 s on 16 vCPUs (Intel Xeon).", "r²SCAN single point with band energies (4 atoms, 576 k-points, bands at 284 k-points): 18 s on 4 vCPUs (Intel Xeon).", "Together these used 18 vCPU-minutes."]}}